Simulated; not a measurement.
{"series": "On β-ZrF₄(100), one Zr atom takes 2 of an anionic ligand in exchange for the surface's halide", "what_changes": "the ligand", "about": "These values are gathered from the members' own records, and the series may have further members that aren't given here. A pair of members is compared in the methods that have both. The methods disagree on it if two put it in opposite orders, each by more than any stated margin, and it's otherwise too close to tell if one is within that margin. Signs are counted likewise. A percentage is null where the mean size is within the margin. Agreement between methods doesn't show that they're right.", "quantities": [{"quantity": "the energy to take up the last ligand from its acid, in eV", "methods_and_checks": ["A model of a step in thermal atomic layer etching. Materials and reagents are varied systematically, so this pair needn't be a known or workable etch. Each value is the energy of its equation's right side less the left, so a large positive one is a very unfavourable step. What isn't in square brackets is a gas. Each gas is the one written molecule, though some would condense or form dimers, as those of Al and Ga do strongly. Plane-wave PAW DFT, with no zero-point terms. Learned potentials proposed the structures, r²SCAN+rVV10 converged them, and any other method is a single point on those. RPBE has no dispersion term, so can put a state that dispersion binds, as it does a large adsorbed molecule, far too high. This sort missed our check against the temperatures at which chlorosilanes and TiCl₄ begin to etch fluoride powders, which tests only an order. Over 17 cases, the energy of an atom's whole removal from one flat face in r²SCAN+rVV10 put 28 of 38 like pairs (74%) in the measured order, where the mark was 75% and chance gives 50%. Those cases rest on seven slabs, and no other ligand or sort of surface was tested. With two or more ligands on the atom, one search alone can miss a far lower form. "], "members": [{"member": "Br", "note": "[Zr with 1 Br] + HBr → [Zr with 2 Br] + HF.", "r²SCAN+rVV10": 0.35, "HSE06-D3(BJ)": 0.23, "rev-vdW-DF2": 0.43, "RPBE": 0.72, "ωB97M-V": 0.33}, {"member": "CF₃COO", "note": "[Zr with 1 CF₃COO] + CF₃COOH → [Zr with 2 CF₃COO] + HF.", "r²SCAN+rVV10": -0.25, "HSE06-D3(BJ)": -0.17, "rev-vdW-DF2": -0.03, "RPBE": 0.73, "ωB97M-V": -0.28}, {"member": "CH₃", "note": "[Zr with 1 CH₃] + CH₄ → [Zr with 2 CH₃] + HF. With 2 CH₃, a form with a ligand on a neighbouring atom may lie lower.", "r²SCAN+rVV10": 2.62, "HSE06-D3(BJ)": 2.48, "rev-vdW-DF2": 2.54, "RPBE": 2.66, "ωB97M-V": 2.53}, {"member": "CH₃COO", "note": "[Zr with 1 CH₃COO] + CH₃COOH → [Zr with 2 CH₃COO] + HF.", "r²SCAN+rVV10": -0.43, "HSE06-D3(BJ)": -0.39, "rev-vdW-DF2": -0.23, "RPBE": 0.52, "ωB97M-V": -0.48}, {"member": "Cl", "note": "[Zr with 1 Cl] + HCl → [Zr with 2 Cl] + HF.", "r²SCAN+rVV10": 0.34, "HSE06-D3(BJ)": 0.25, "rev-vdW-DF2": 0.38, "RPBE": 0.61, "ωB97M-V": 0.32}, {"member": "C₂H₅", "note": "[Zr with 1 C₂H₅] + C₂H₆ → [Zr with 2 C₂H₅] + HF. With 2 C₂H₅, a form with a ligand on a neighbouring atom may lie lower.", "r²SCAN+rVV10": 2.77, "HSE06-D3(BJ)": 2.68, "rev-vdW-DF2": 2.76, "RPBE": 3.33, "ωB97M-V": 2.71}, {"member": "H", "note": "[Zr with 1 H] + H₂ → [Zr with 2 H] + HF. With 1 H, 1 H lies under the surface, and no way there was calculated. So that state's energy isn't that of binding on top. With 2 H, a form with a ligand on a neighbouring atom may lie lower. With 2 H, 1 H lies under the surface, and no way there was calculated. So that state's energy isn't that of binding on top.", "r²SCAN+rVV10": 2.26, "HSE06-D3(BJ)": 2.03, "rev-vdW-DF2": 2.18, "RPBE": 2.04, "ωB97M-V": 2.13}, {"member": "HCOO", "note": "[Zr with 1 HCOO] + HCOOH → [Zr with 2 HCOO] + HF.", "r²SCAN+rVV10": -0.22, "HSE06-D3(BJ)": -0.18, "rev-vdW-DF2": -0.03, "RPBE": 0.58, "ωB97M-V": -0.27}, {"member": "I", "note": "[Zr with 1 I] + HI → [Zr with 2 I] + HF. With 2 I, a form with a ligand on a neighbouring atom may lie lower.", "r²SCAN+rVV10": 0.39, "HSE06-D3(BJ)": 0.24, "rev-vdW-DF2": 0.54, "RPBE": 1.03, "ωB97M-V": 0.37}, {"member": "Me₂amd", "note": "[Zr with 1 Me₂amd] + H(Me₂amd) → [Zr with 2 Me₂amd] + HF. Me₂amd is N,N'-dimethylacetamidinate.", "r²SCAN+rVV10": 0.12, "HSE06-D3(BJ)": 0.25, "rev-vdW-DF2": 0.42, "RPBE": 2.13, "ωB97M-V": 0.14}, {"member": "NH₂", "note": "[Zr with 1 NH₂] + NH₃ → [Zr with 2 NH₂] + HF. By a learned potential, the surface with 2 NH₂ on its Zr atom and 2 F fewer is metastable by about 0.9 eV.", "r²SCAN+rVV10": 0.95, "HSE06-D3(BJ)": 0.82, "rev-vdW-DF2": 0.9, "RPBE": 1.02, "ωB97M-V": 0.91}, {"member": "NMe₂", "note": "[Zr with 1 NMe₂] + HNMe₂ → [Zr with 2 NMe₂] + HF. NMe₂ is dimethylamide. By a learned potential, the surface with 2 NMe₂ on its Zr atom and 2 F fewer is metastable by about 0.3 eV.", "r²SCAN+rVV10": 1.09, "HSE06-D3(BJ)": 1.09, "rev-vdW-DF2": 1.1, "RPBE": 1.87, "ωB97M-V": 1.06}, {"member": "OCH₃", "note": "[Zr with 1 OCH₃] + CH₃OH → [Zr with 2 OCH₃] + HF.", "r²SCAN+rVV10": 0.28, "HSE06-D3(BJ)": 0.27, "rev-vdW-DF2": 0.26, "RPBE": 0.57, "ωB97M-V": 0.27}, {"member": "OH", "note": "[Zr with 1 OH] + H₂O → [Zr with 2 OH] + HF.", "r²SCAN+rVV10": 0.32, "HSE06-D3(BJ)": 0.28, "rev-vdW-DF2": 0.29, "RPBE": 0.4, "ωB97M-V": 0.27}, {"member": "OiPr", "note": "[Zr with 1 OiPr] + iPrOH → [Zr with 2 OiPr] + HF. OiPr is isopropoxide.", "r²SCAN+rVV10": 0.15, "HSE06-D3(BJ)": 0.14, "rev-vdW-DF2": 0.2, "RPBE": 1.0, "ωB97M-V": 0.13}, {"member": "acac", "note": "[Zr with 1 acac] + Hacac → [Zr with 2 acac] + HF. acac is acetylacetonate. Its own record lists a doubt.", "r²SCAN+rVV10": -0.4, "HSE06-D3(BJ)": -0.37, "rev-vdW-DF2": -0.13, "RPBE": 1.22, "ωB97M-V": -0.51}, {"member": "acnac", "note": "[Zr with 1 acnac] + Hacnac → [Zr with 2 acnac] + HF. acnac is 4-iminopent-2-en-2-olate. By a learned potential, the surface with 2 acnac on its Zr atom and 2 F fewer is metastable by about 0.3 eV. Its own record lists a doubt.", "r²SCAN+rVV10": 0.16, "HSE06-D3(BJ)": 0.12, "rev-vdW-DF2": 0.32, "RPBE": 1.56, "ωB97M-V": 0.04}, {"member": "dmae", "note": "[Zr with 1 dmae] + Hdmae → [Zr with 2 dmae] + HF. dmae is 2-dimethylaminoethoxide.", "r²SCAN+rVV10": -0.25, "HSE06-D3(BJ)": -0.15, "rev-vdW-DF2": -0.04, "ωB97M-V": -0.32}, {"member": "hfac", "note": "[Zr with 1 hfac] + Hhfac → [Zr with 2 hfac] + HF. hfac is hexafluoroacetylacetonate.", "r²SCAN+rVV10": -0.03, "HSE06-D3(BJ)": 0.17, "rev-vdW-DF2": 0.23, "RPBE": 1.46, "ωB97M-V": -0.09}, {"member": "tfac", "note": "[Zr with 1 tfac] + Htfac → [Zr with 2 tfac] + HF. tfac is trifluoroacetylacetonate.", "r²SCAN+rVV10": -0.28, "HSE06-D3(BJ)": -0.14, "rev-vdW-DF2": 0.04, "ωB97M-V": -0.38}]}, {"quantity": "the energy for the atom to leave with its ligands, in eV", "methods_and_checks": ["A model of a step in thermal atomic layer etching. Materials and reagents are varied systematically, so this pair needn't be a known or workable etch. Each value is the energy of its equation's right side less the left, so a large positive one is a very unfavourable step. What isn't in square brackets is a gas. Each gas is the one written molecule, though some would condense or form dimers, as those of Al and Ga do strongly. Plane-wave PAW DFT, with no zero-point terms. Learned potentials proposed the structures, r²SCAN+rVV10 converged them, and any other method is a single point on those. RPBE has no dispersion term, so can put a state that dispersion binds, as it does a large adsorbed molecule, far too high. This sort missed our check against the temperatures at which chlorosilanes and TiCl₄ begin to etch fluoride powders, which tests only an order. Over 17 cases, the energy of an atom's whole removal from one flat face in r²SCAN+rVV10 put 28 of 38 like pairs (74%) in the measured order, where the mark was 75% and chance gives 50%. Those cases rest on seven slabs, and no other ligand or sort of surface was tested. With two or more ligands on the atom, one search alone can miss a far lower form. "], "members": [{"member": "Br", "note": "[Zr with 2 Br] → [vacancy] + ZrF₂Br₂.", "r²SCAN+rVV10": 3.22, "HSE06-D3(BJ)": 2.97, "rev-vdW-DF2": 2.31, "RPBE": -0.02, "ωB97M-V": 3.32}, {"member": "CF₃COO", "note": "[Zr with 2 CF₃COO] → [vacancy] + ZrF₂(CF₃COO)₂.", "r²SCAN+rVV10": 4.55, "HSE06-D3(BJ)": 4.12, "rev-vdW-DF2": 3.38, "RPBE": 0.36, "ωB97M-V": 4.61}, {"member": "CH₃", "note": "[Zr with 2 CH₃] → [vacancy] + ZrF₂(CH₃)₂. With 2 CH₃, a form with a ligand on a neighbouring atom may lie lower.", "r²SCAN+rVV10": 3.28, "HSE06-D3(BJ)": 2.98, "rev-vdW-DF2": 2.4, "RPBE": 0.23, "ωB97M-V": 3.37}, {"member": "CH₃COO", "note": "[Zr with 2 CH₃COO] → [vacancy] + ZrF₂(CH₃COO)₂.", "r²SCAN+rVV10": 4.75, "HSE06-D3(BJ)": 4.39, "rev-vdW-DF2": 3.63, "RPBE": 0.61, "ωB97M-V": 4.84}, {"member": "Cl", "note": "[Zr with 2 Cl] → [vacancy] + ZrF₂Cl₂.", "r²SCAN+rVV10": 3.25, "HSE06-D3(BJ)": 2.96, "rev-vdW-DF2": 2.37, "RPBE": 0.13, "ωB97M-V": 3.34}, {"member": "C₂H₅", "note": "[Zr with 2 C₂H₅] → [vacancy] + ZrF₂(C₂H₅)₂. With 2 C₂H₅, a form with a ligand on a neighbouring atom may lie lower.", "r²SCAN+rVV10": 3.53, "HSE06-D3(BJ)": 3.2, "rev-vdW-DF2": 2.56, "RPBE": -0.16, "ωB97M-V": 3.61}, {"member": "H", "note": "[Zr with 2 H] → [vacancy] + ZrH₂F₂. With 2 H, a form with a ligand on a neighbouring atom may lie lower. With 2 H, 1 H lies under the surface, and no way there was calculated. So that state's energy isn't that of binding on top.", "r²SCAN+rVV10": 3.52, "HSE06-D3(BJ)": 3.29, "rev-vdW-DF2": 2.8, "RPBE": 1.1, "ωB97M-V": 3.5}, {"member": "HCOO", "note": "[Zr with 2 HCOO] → [vacancy] + ZrF₂(HCOO)₂.", "r²SCAN+rVV10": 4.56, "HSE06-D3(BJ)": 4.18, "rev-vdW-DF2": 3.45, "RPBE": 0.65, "ωB97M-V": 4.64}, {"member": "I", "note": "[Zr with 2 I] → [vacancy] + ZrF₂I₂. With 2 I, a form with a ligand on a neighbouring atom may lie lower.", "r²SCAN+rVV10": 3.29, "HSE06-D3(BJ)": 3.08, "rev-vdW-DF2": 2.33, "RPBE": -0.25, "ωB97M-V": 3.4}, {"member": "Me₂amd", "note": "[Zr with 2 Me₂amd] → [vacancy] + ZrF₂(Me₂amd)₂.", "r²SCAN+rVV10": 4.49, "HSE06-D3(BJ)": 3.95, "rev-vdW-DF2": 3.2, "RPBE": -0.83, "ωB97M-V": 4.48}, {"member": "NH₂", "note": "[Zr with 2 NH₂] → [vacancy] + ZrF₂(NH₂)₂. By a learned potential, the surface with 2 NH₂ on its Zr atom and 2 F fewer is metastable by about 0.9 eV.", "r²SCAN+rVV10": 4.17, "HSE06-D3(BJ)": 3.89, "rev-vdW-DF2": 3.29, "RPBE": 1.18, "ωB97M-V": 4.21}, {"member": "NMe₂", "note": "[Zr with 2 NMe₂] → [vacancy] + ZrF₂(NMe₂)₂. By a learned potential, the surface with 2 NMe₂ on its Zr atom and 2 F fewer is metastable by about 0.3 eV.", "r²SCAN+rVV10": 4.05, "HSE06-D3(BJ)": 3.64, "rev-vdW-DF2": 3.04, "RPBE": 0.14, "ωB97M-V": 4.11}, {"member": "OCH₃", "note": "[Zr with 2 OCH₃] → [vacancy] + ZrF₂(OCH₃)₂.", "r²SCAN+rVV10": 4.05, "HSE06-D3(BJ)": 3.66, "rev-vdW-DF2": 3.15, "RPBE": 0.86, "ωB97M-V": 4.07}, {"member": "OH", "note": "[Zr with 2 OH] → [vacancy] + ZrF₂(OH)₂.", "r²SCAN+rVV10": 3.96, "HSE06-D3(BJ)": 3.61, "rev-vdW-DF2": 3.07, "RPBE": 1.08, "ωB97M-V": 3.97}, {"member": "OiPr", "note": "[Zr with 2 OiPr] → [vacancy] + ZrF₂(OiPr)₂.", "r²SCAN+rVV10": 4.26, "HSE06-D3(BJ)": 3.86, "rev-vdW-DF2": 3.28, "RPBE": 0.44, "ωB97M-V": 4.28}, {"member": "acac", "note": "[Zr with 2 acac] → [vacancy] + ZrF₂(acac)₂. Its own record lists a doubt.", "r²SCAN+rVV10": 4.51, "HSE06-D3(BJ)": 4.14, "rev-vdW-DF2": 3.33, "RPBE": -0.3, "ωB97M-V": 4.59}, {"member": "acnac", "note": "[Zr with 2 acnac] → [vacancy] + ZrF₂(acnac)₂. By a learned potential, the surface with 2 acnac on its Zr atom and 2 F fewer is metastable by about 0.3 eV. Its own record lists a doubt.", "r²SCAN+rVV10": 4.22, "HSE06-D3(BJ)": 3.9, "rev-vdW-DF2": 3.14, "RPBE": -0.45, "ωB97M-V": 4.32}, {"member": "dmae", "note": "[Zr with 2 dmae] → [vacancy] + ZrF₂(dmae)₂.", "r²SCAN+rVV10": 4.52, "HSE06-D3(BJ)": 4.11, "rev-vdW-DF2": 3.41, "RPBE": 0.0, "ωB97M-V": 4.62}, {"member": "hfac", "note": "[Zr with 2 hfac] → [vacancy] + ZrF₂(hfac)₂.", "r²SCAN+rVV10": 3.77, "HSE06-D3(BJ)": 3.16, "rev-vdW-DF2": 2.52, "RPBE": -1.02, "ωB97M-V": 3.81}, {"member": "tfac", "note": "[Zr with 2 tfac] → [vacancy] + ZrF₂(tfac)₂.", "r²SCAN+rVV10": 4.16, "HSE06-D3(BJ)": 3.71, "rev-vdW-DF2": 2.93, "ωB97M-V": 4.24}]}, {"quantity": "the energy of the whole removal from this site, in eV", "methods_and_checks": ["A model of a step in thermal atomic layer etching. Materials and reagents are varied systematically, so this pair needn't be a known or workable etch. Each value is the energy of its equation's right side less the left, so a large positive one is a very unfavourable step. What isn't in square brackets is a gas. Each gas is the one written molecule, though some would condense or form dimers, as those of Al and Ga do strongly. Plane-wave PAW DFT, with no zero-point terms. Learned potentials proposed the structures, r²SCAN+rVV10 converged them, and any other method is a single point on those. RPBE has no dispersion term, so can put a state that dispersion binds, as it does a large adsorbed molecule, far too high. This sort missed our check against the temperatures at which chlorosilanes and TiCl₄ begin to etch fluoride powders, which tests only an order. Over 17 cases, the energy of an atom's whole removal from one flat face in r²SCAN+rVV10 put 28 of 38 like pairs (74%) in the measured order, where the mark was 75% and chance gives 50%. Those cases rest on seven slabs, and no other ligand or sort of surface was tested. With two or more ligands on the atom, one search alone can miss a far lower form. "], "members": [{"member": "Br", "note": "[surface] + 2 HBr → [vacancy] + ZrF₂Br₂ + 2 HF.", "r²SCAN+rVV10": 3.81, "HSE06-D3(BJ)": 3.34, "rev-vdW-DF2": 3.02, "RPBE": 1.12, "ωB97M-V": 3.92}, {"member": "CF₃COO", "note": "[surface] + 2 CF₃COOH → [vacancy] + ZrF₂(CF₃COO)₂ + 2 HF.", "r²SCAN+rVV10": 3.89, "HSE06-D3(BJ)": 3.59, "rev-vdW-DF2": 3.13, "RPBE": 1.56, "ωB97M-V": 3.9}, {"member": "CH₃", "note": "[surface] + 2 CH₄ → [vacancy] + ZrF₂(CH₃)₂ + 2 HF.", "r²SCAN+rVV10": 8.32, "HSE06-D3(BJ)": 7.72, "rev-vdW-DF2": 7.33, "RPBE": 5.4, "ωB97M-V": 8.25}, {"member": "CH₃COO", "note": "[surface] + 2 CH₃COOH → [vacancy] + ZrF₂(CH₃COO)₂ + 2 HF.", "r²SCAN+rVV10": 3.62, "HSE06-D3(BJ)": 3.31, "rev-vdW-DF2": 2.88, "RPBE": 1.34, "ωB97M-V": 3.62}, {"member": "Cl", "note": "[surface] + 2 HCl → [vacancy] + ZrF₂Cl₂ + 2 HF.", "r²SCAN+rVV10": 3.84, "HSE06-D3(BJ)": 3.39, "rev-vdW-DF2": 3.02, "RPBE": 1.13, "ωB97M-V": 3.93}, {"member": "C₂H₅", "note": "[surface] + 2 C₂H₆ → [vacancy] + ZrF₂(C₂H₅)₂ + 2 HF.", "r²SCAN+rVV10": 8.42, "HSE06-D3(BJ)": 7.89, "rev-vdW-DF2": 7.46, "RPBE": 5.74, "ωB97M-V": 8.42}, {"member": "H", "note": "[surface] + 2 H₂ → [vacancy] + ZrH₂F₂ + 2 HF.", "r²SCAN+rVV10": 8.08, "HSE06-D3(BJ)": 7.35, "rev-vdW-DF2": 7.11, "RPBE": 5.0, "ωB97M-V": 7.85}, {"member": "HCOO", "note": "[surface] + 2 HCOOH → [vacancy] + ZrF₂(HCOO)₂ + 2 HF.", "r²SCAN+rVV10": 3.83, "HSE06-D3(BJ)": 3.53, "rev-vdW-DF2": 3.09, "RPBE": 1.53, "ωB97M-V": 3.83}, {"member": "I", "note": "[surface] + 2 HI → [vacancy] + ZrF₂I₂ + 2 HF.", "r²SCAN+rVV10": 4.05, "HSE06-D3(BJ)": 3.54, "rev-vdW-DF2": 3.28, "ωB97M-V": 4.2}, {"member": "Me₂amd", "note": "[surface] + 2 H(Me₂amd) → [vacancy] + ZrF₂(Me₂amd)₂ + 2 HF.", "r²SCAN+rVV10": 4.28, "HSE06-D3(BJ)": 3.8, "rev-vdW-DF2": 3.45, "RPBE": 2.06, "ωB97M-V": 4.23}, {"member": "NH₂", "note": "[surface] + 2 NH₃ → [vacancy] + ZrF₂(NH₂)₂ + 2 HF.", "r²SCAN+rVV10": 6.0, "HSE06-D3(BJ)": 5.49, "rev-vdW-DF2": 5.03, "RPBE": 3.19, "ωB97M-V": 5.96}, {"member": "NMe₂", "note": "[surface] + 2 HNMe₂ → [vacancy] + ZrF₂(NMe₂)₂ + 2 HF.", "r²SCAN+rVV10": 5.77, "HSE06-D3(BJ)": 5.28, "rev-vdW-DF2": 4.79, "RPBE": 3.13, "ωB97M-V": 5.84}, {"member": "OCH₃", "note": "[surface] + 2 CH₃OH → [vacancy] + ZrF₂(OCH₃)₂ + 2 HF.", "r²SCAN+rVV10": 4.28, "HSE06-D3(BJ)": 3.83, "rev-vdW-DF2": 3.33, "RPBE": 1.57, "ωB97M-V": 4.28}, {"member": "OH", "note": "[surface] + 2 H₂O → [vacancy] + ZrF₂(OH)₂ + 2 HF.", "r²SCAN+rVV10": 4.55, "HSE06-D3(BJ)": 4.11, "rev-vdW-DF2": 3.62, "RPBE": 1.81, "ωB97M-V": 4.49}, {"member": "OiPr", "note": "[surface] + 2 iPrOH → [vacancy] + ZrF₂(OiPr)₂ + 2 HF.", "r²SCAN+rVV10": 4.23, "HSE06-D3(BJ)": 3.74, "rev-vdW-DF2": 3.28, "RPBE": 1.59, "ωB97M-V": 4.21}, {"member": "acac", "note": "[surface] + 2 Hacac → [vacancy] + ZrF₂(acac)₂ + 2 HF. Its own record lists a doubt.", "r²SCAN+rVV10": 3.02, "HSE06-D3(BJ)": 2.67, "rev-vdW-DF2": 2.33, "RPBE": 0.96, "ωB97M-V": 2.89}, {"member": "acnac", "note": "[surface] + 2 Hacnac → [vacancy] + ZrF₂(acnac)₂ + 2 HF. Its own record lists a doubt.", "r²SCAN+rVV10": 3.37, "HSE06-D3(BJ)": 3.0, "rev-vdW-DF2": 2.67, "RPBE": 1.28, "ωB97M-V": 3.3}, {"member": "dmae", "note": "[surface] + 2 Hdmae → [vacancy] + ZrF₂(dmae)₂ + 2 HF.", "r²SCAN+rVV10": 3.15, "HSE06-D3(BJ)": 2.89, "rev-vdW-DF2": 2.43, "RPBE": 1.4, "ωB97M-V": 3.14}, {"member": "hfac", "note": "[surface] + 2 Hhfac → [vacancy] + ZrF₂(hfac)₂ + 2 HF.", "r²SCAN+rVV10": 3.03, "HSE06-D3(BJ)": 2.75, "rev-vdW-DF2": 2.35, "RPBE": 1.07, "ωB97M-V": 2.98}, {"member": "tfac", "note": "[surface] + 2 Htfac → [vacancy] + ZrF₂(tfac)₂ + 2 HF.", "r²SCAN+rVV10": 3.03, "HSE06-D3(BJ)": 2.73, "rev-vdW-DF2": 2.36, "RPBE": 1.09, "ωB97M-V": 2.92}]}, {"quantity": "the energy of the whole removal from the bulk crystal, in eV", "methods_and_checks": ["A model of a step in thermal atomic layer etching. Materials and reagents are varied systematically, so this pair needn't be a known or workable etch. Each value is the energy of its equation's right side less the left, so a large positive one is a very unfavourable step. What isn't in square brackets is a gas. Each gas is the one written molecule, though some would condense or form dimers, as those of Al and Ga do strongly. Plane-wave PAW DFT, with no zero-point terms. Learned potentials proposed the structures, r²SCAN+rVV10 converged them, and any other method is a single point on those. RPBE has no dispersion term, so can put a state that dispersion binds, as it does a large adsorbed molecule, far too high. This sort missed our check against the temperatures at which chlorosilanes and TiCl₄ begin to etch fluoride powders, which tests only an order. Over 17 cases, the energy of an atom's whole removal from one flat face in r²SCAN+rVV10 put 28 of 38 like pairs (74%) in the measured order, where the mark was 75% and chance gives 50%. Those cases rest on seven slabs, and no other ligand or sort of surface was tested. With two or more ligands on the atom, one search alone can miss a far lower form. "], "members": [{"member": "Br", "note": "[Zr's share of the crystal] + 2 HBr → ZrF₂Br₂ + 2 HF.", "r²SCAN+rVV10": 2.95, "HSE06-D3(BJ)": 2.52, "rev-vdW-DF2": 2.34, "RPBE": 0.84, "ωB97M-V": 3.05}, {"member": "CF₃COO", "note": "[Zr's share of the crystal] + 2 CF₃COOH → ZrF₂(CF₃COO)₂ + 2 HF.", "r²SCAN+rVV10": 3.03, "HSE06-D3(BJ)": 2.77, "rev-vdW-DF2": 2.45, "RPBE": 1.29, "ωB97M-V": 3.03}, {"member": "CH₃", "note": "[Zr's share of the crystal] + 2 CH₄ → ZrF₂(CH₃)₂ + 2 HF.", "r²SCAN+rVV10": 7.46, "HSE06-D3(BJ)": 6.91, "rev-vdW-DF2": 6.66, "RPBE": 5.12, "ωB97M-V": 7.38}, {"member": "CH₃COO", "note": "[Zr's share of the crystal] + 2 CH₃COOH → ZrF₂(CH₃COO)₂ + 2 HF.", "r²SCAN+rVV10": 2.76, "HSE06-D3(BJ)": 2.5, "rev-vdW-DF2": 2.2, "RPBE": 1.07, "ωB97M-V": 2.75}, {"member": "Cl", "note": "[Zr's share of the crystal] + 2 HCl → ZrF₂Cl₂ + 2 HF.", "r²SCAN+rVV10": 2.98, "HSE06-D3(BJ)": 2.58, "rev-vdW-DF2": 2.35, "RPBE": 0.85, "ωB97M-V": 3.06}, {"member": "C₂H₅", "note": "[Zr's share of the crystal] + 2 C₂H₆ → ZrF₂(C₂H₅)₂ + 2 HF.", "r²SCAN+rVV10": 7.56, "HSE06-D3(BJ)": 7.08, "rev-vdW-DF2": 6.79, "RPBE": 5.47, "ωB97M-V": 7.55}, {"member": "H", "note": "[Zr's share of the crystal] + 2 H₂ → ZrH₂F₂ + 2 HF.", "r²SCAN+rVV10": 7.22, "HSE06-D3(BJ)": 6.54, "rev-vdW-DF2": 6.44, "RPBE": 4.72, "ωB97M-V": 6.98}, {"member": "HCOO", "note": "[Zr's share of the crystal] + 2 HCOOH → ZrF₂(HCOO)₂ + 2 HF.", "r²SCAN+rVV10": 2.97, "HSE06-D3(BJ)": 2.72, "rev-vdW-DF2": 2.42, "RPBE": 1.25, "ωB97M-V": 2.96}, {"member": "I", "note": "[Zr's share of the crystal] + 2 HI → ZrF₂I₂ + 2 HF.", "r²SCAN+rVV10": 3.19, "HSE06-D3(BJ)": 2.73, "rev-vdW-DF2": 2.61, "RPBE": 1.09, "ωB97M-V": 3.33}, {"member": "Me₂amd", "note": "[Zr's share of the crystal] + 2 H(Me₂amd) → ZrF₂(Me₂amd)₂ + 2 HF.", "r²SCAN+rVV10": 3.42, "HSE06-D3(BJ)": 2.99, "rev-vdW-DF2": 2.77, "RPBE": 1.79, "ωB97M-V": 3.36}, {"member": "NH₂", "note": "[Zr's share of the crystal] + 2 NH₃ → ZrF₂(NH₂)₂ + 2 HF.", "r²SCAN+rVV10": 5.15, "HSE06-D3(BJ)": 4.68, "rev-vdW-DF2": 4.36, "RPBE": 2.92, "ωB97M-V": 5.09}, {"member": "NMe₂", "note": "[Zr's share of the crystal] + 2 HNMe₂ → ZrF₂(NMe₂)₂ + 2 HF.", "r²SCAN+rVV10": 4.91, "HSE06-D3(BJ)": 4.47, "rev-vdW-DF2": 4.11, "RPBE": 2.86, "ωB97M-V": 4.97}, {"member": "OCH₃", "note": "[Zr's share of the crystal] + 2 CH₃OH → ZrF₂(OCH₃)₂ + 2 HF.", "r²SCAN+rVV10": 3.43, "HSE06-D3(BJ)": 3.02, "rev-vdW-DF2": 2.66, "RPBE": 1.3, "ωB97M-V": 3.41}, {"member": "OH", "note": "[Zr's share of the crystal] + 2 H₂O → ZrF₂(OH)₂ + 2 HF.", "r²SCAN+rVV10": 3.69, "HSE06-D3(BJ)": 3.3, "rev-vdW-DF2": 2.94, "RPBE": 1.54, "ωB97M-V": 3.62}, {"member": "OiPr", "note": "[Zr's share of the crystal] + 2 iPrOH → ZrF₂(OiPr)₂ + 2 HF.", "r²SCAN+rVV10": 3.37, "HSE06-D3(BJ)": 2.93, "rev-vdW-DF2": 2.61, "RPBE": 1.32, "ωB97M-V": 3.34}, {"member": "acac", "note": "[Zr's share of the crystal] + 2 Hacac → ZrF₂(acac)₂ + 2 HF. Its own record lists a doubt.", "r²SCAN+rVV10": 2.16, "HSE06-D3(BJ)": 1.86, "rev-vdW-DF2": 1.65, "RPBE": 0.68, "ωB97M-V": 2.02}, {"member": "acnac", "note": "[Zr's share of the crystal] + 2 Hacnac → ZrF₂(acnac)₂ + 2 HF. Its own record lists a doubt.", "r²SCAN+rVV10": 2.51, "HSE06-D3(BJ)": 2.19, "rev-vdW-DF2": 1.99, "RPBE": 1.01, "ωB97M-V": 2.43}, {"member": "dmae", "note": "[Zr's share of the crystal] + 2 Hdmae → ZrF₂(dmae)₂ + 2 HF.", "r²SCAN+rVV10": 2.3, "HSE06-D3(BJ)": 2.08, "rev-vdW-DF2": 1.75, "RPBE": 1.13, "ωB97M-V": 2.27}, {"member": "hfac", "note": "[Zr's share of the crystal] + 2 Hhfac → ZrF₂(hfac)₂ + 2 HF.", "r²SCAN+rVV10": 2.17, "HSE06-D3(BJ)": 1.94, "rev-vdW-DF2": 1.68, "RPBE": 0.8, "ωB97M-V": 2.11}, {"member": "tfac", "note": "[Zr's share of the crystal] + 2 Htfac → ZrF₂(tfac)₂ + 2 HF.", "r²SCAN+rVV10": 2.18, "HSE06-D3(BJ)": 1.92, "rev-vdW-DF2": 1.68, "RPBE": 0.81, "ωB97M-V": 2.04}], "agreement": {"margin": 0.03, "all methods but RPBE": {"on_each_member's_sign": {"agree": 20, "disagree": 0}, "on_each_pair's_order": {"agree": 174, "disagree": 4, "too_close_to_tell": 12}}, "all methods": {"on_each_member's_sign": {"agree": 20, "disagree": 0}, "on_each_pair's_order": {"agree": 160, "disagree": 15, "too_close_to_tell": 15}}, "HSE06-D3(BJ) against r²SCAN+rVV10": {"on_each_member's_sign": {"agree": 20, "disagree": 0}, "on_each_pair's_order": {"agree": 180, "disagree": 1, "too_close_to_tell": 9}, "mean_difference": -0.384, "mean_absolute_difference_as_percent_of_the_mean_size": 10.2, "mean_absolute_difference_in_changes_between_members_as_percent_of_their_mean_size": 7.4}, "rev-vdW-DF2 against r²SCAN+rVV10": {"on_each_member's_sign": {"agree": 20, "disagree": 0}, "on_each_pair's_order": {"agree": 181, "disagree": 0, "too_close_to_tell": 9}, "mean_difference": -0.647, "mean_absolute_difference_as_percent_of_the_mean_size": 17.2, "mean_absolute_difference_in_changes_between_members_as_percent_of_their_mean_size": 7.3}, "ωB97M-V against r²SCAN+rVV10": {"on_each_member's_sign": {"agree": 20, "disagree": 0}, "on_each_pair's_order": {"agree": 178, "disagree": 0, "too_close_to_tell": 12}, "mean_difference": -0.033, "mean_absolute_difference_as_percent_of_the_mean_size": 1.9, "mean_absolute_difference_in_changes_between_members_as_percent_of_their_mean_size": 5.4}, "RPBE against r²SCAN+rVV10": {"on_each_member's_sign": {"agree": 20, "disagree": 0}, "on_each_pair's_order": {"agree": 166, "disagree": 12, "too_close_to_tell": 12}, "mean_difference": -1.88, "mean_absolute_difference_as_percent_of_the_mean_size": 49.8, "mean_absolute_difference_in_changes_between_members_as_percent_of_their_mean_size": 23.3}}}]}